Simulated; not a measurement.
{"formula": "Al4C3", "space_group": "R-3m", "property": "point defect", "of": {"defect": "Mg on Al's site", "site": ["Al", "6c", 0, 0, 0.2935]}, "method": {"name": "DD-RSH-CAM supercell at one k-point, with the atoms held where r²SCAN left them after a search in PBEsol, and corrected for its size", "program": "VASP 6.6.1, with our DFT code for the band gap and the permittivities, and pydefect 0.10.1 for the correction", "known_error": "Four deep acceptors' levels were 0.4 to 1.2 eV deeper than measured."}, "notes": ["Only the nearest neighbours are listed, so longer bonds may be left out.", "A shallow level's depth isn't the hybrid's own, since the model takes its mass and permittivity from the study in r²SCAN.", "The remaining notes are on the crystal's structure and ground state.", "The gap in r²SCAN is typically 20 to 30% too narrow, by our tests."], "caution": "Some of these results are doubtful; see the notes after them.", "values": {"host_band_gap_eV": 2.32, "stable_charges": [0, -1], "transition_levels": [{"charges": "0/-1", "above_valence_band_eV": 0.09, "below_conduction_band_eV": 2.22, "kind": "shallow acceptor"}]}, "structure": {"cell": {"a": 3.337, "c": 24.948}, "sites": [["Al", "6c", 0, 0, 0.1301], ["Al", "6c", 0, 0, 0.2935], ["C", "3a", 0, 0, 0], ["C", "6c", 0, 0, 0.2168]], "relaxed_in": "r²SCAN", "starting_structure": "a measured one from the Crystallography Open Database"}, "ground_state": {"method": "r²SCAN", "program": "our DFT code", "energy_above_hull_meV_per_atom": 0, "magnetic_order": "none"}, "notes_on_the_results": {"notes": ["Charges from +1 to −1 were calculated, in a supercell of 63 atoms whose images lie 9.8 Å apart. There, at one k-point, VASP relaxed seven defect structures with PBEsol, and then, with r²SCAN, the best at each charge that the defect held. A relaxation stops, often at its first step in the second functional, once it is predicted to gain under 4 meV more in the first or 8 meV in the second, and that gain is counted. One that runs out of steps may have up to 50 meV left. The size correction (after Kumagai and Oba) uses a static permittivity of 15.3 to 17.1 by axis. Of two sites it is on the one that is lowest at a charge of −1, by 1.64 eV in PBEsol. Its other charges were started only there, and on another site its levels may differ.", "VASP then ran DD-RSH-CAM on two of the defect's structures and on the perfect cell, with the atoms held. Those are the states that were stable in r²SCAN or might become so, and the hybrid hasn't tested any other charge. The valence-band top is the perfect cell's highest level, moved by r²SCAN's step from its k-point to the true top, and the gap of 2.3 eV is DD-RSH-CAM's by our DFT code. DD-RSH-CAM's share of exact exchange falls from 100% at short range to 14% at long range, which is the inverse of the crystal's electronic permittivity, and is half way between at 0.4 Å.", "As the Fermi level rises through the gap, the defect's charge goes from 0 to −1. (0/−1) is shallow: no deeper state of its hole was found, and a hydrogen-like model with a calculated band mass of 1.7 free-electron masses binds it by roughly 0.092 eV. No positive state was found to be stable in the gap.", "Counting from the valence-band top, the study from r²SCAN's energies, in HSE06's gap of 2.2 eV, has (0/−1) shallow, about 0.092 eV from its own band's edge by a hydrogen-like model.", "At a charge of −1, it has 4 C at 2.02 to 2.28 Å, where Al had 4 C at 1.91 to 2.17 Å.", "In DD-RSH-CAM some of the charge is in a band at a charge of 0, so that state is left out.", "These further numbers aren't settled. A state at a charge of 0 isn't counted, since some of the charge is in a band. If it is counted, then by DD-RSH-CAM's own states, at 0 and −1, (0/−1) lies 0.28 eV above the valence-band top. The energy of so spread a hole depends on the cell. At its one k-point, the perfect crystal's highest filled level lies 0.19 eV below the valence-band top, and the hole gains up to 0.28 eV by exchange with itself."]}, "run_times": {"this_property": ["Our DFT code, r²SCAN DFPT permittivity and Born charges with their ground state (7 atoms, 256 k-points, 256-point k-mesh for the field's response in a reduced basis): 16 s on 16 vCPUs (AMD EPYC).", "Our DFT code, RPA@r²SCAN dielectric matrix at one q-point with its ground state (7 atoms, 16 k-points, 720 empty bands, 150 eV screening cutoff): 12 s on 4 vCPUs (Intel Xeon).", "Our DFT code, DD-RSH-CAM single point (7 atoms, 121 k-points): 12 s on 16 vCPUs (Intel Xeon).", "Our DFT code, DD-RSH-CAM's screened stand-in single point with band energies (7 atoms, 121 k-points, bands at 3 k-points): 17 s on 16 vCPUs (Intel Xeon).", "Our DFT code, r²SCAN single point (7 atoms, 121 k-points): 3 s on 4 vCPUs (AMD EPYC).", "Our DFT code, HSE06 single point with band energies (7 atoms, 121 k-points, bands at 3 k-points): 17 s on 16 vCPUs (AMD EPYC).", "Our DFT code, r²SCAN single point with band energies (7 atoms, 432 k-points, bands at 4 k-points): 2 s on 4 vCPUs (AMD EPYC).", "Our DFT code, r²SCAN DFPT Γ-point phonons, permittivity and Born charges with their ground state (7 atoms, 256 k-points, 256-point k-mesh for the field's response in a reduced basis): 94 s on 16 vCPUs (Intel Xeon).", "pydefect, finite-size charge corrections, 9 runs: 2 to 3 s each on 4 vCPUs, summing to 20 s.", "Its runs, timed or not, include those on the perfect crystal, and the semilocal search for the defect's structures."]}}